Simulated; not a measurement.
{"formula": "BiCoTeO6", "space_group": "P-31c", "property": "relaxed structure and formation energy", "method": {"name": "r²SCAN+U (U = 2.3 eV on Co)", "program": "dft", "known_error": "On oxides and halides with a U in our tests, it missed measured formation enthalpies by 0.03 eV per atom and volumes by 1% on average. Its competing phases and elements may have used any of our builds. Put on one zero, their energies agreed within 0.13 meV per atom in nine of ten, but about one magnetic run in fifty ended in another state."}, "notes": ["A learned potential took the relaxation's first steps, and DFT finished it. No distortion of lower symmetry was looked for, except any that an order of spins or orbitals brings, so the crystal may be unstable against one.", "The values with spin–orbit coupling rest on a further run, with no atom moved. All the others leave it out. In our tests on four compounds of Pb, formation energies lay 0.12 eV per atom below measured enthalpies on average without the coupling, and 0.03 below with it.", "The hull is built from a list of measured and predicted phases of these elements, in the same method. Most of those were relaxed by a learned potential and then loosely by DFT, which in a few left the potential's cell as it was.", "The energies of the metals with a U, and of O₂, F₂ and Cl₂, each have a shift that is fitted to measured formation enthalpies.", "Our list of phases has no other structure of this formula, so none was compared.", "In a compound of low-spin Fe, Co or Ni without moments, the gap in r²SCAN+U can be too wide as well as too narrow.", "With spin–orbit coupling a gap in r²SCAN+U is usually too narrow, so it needn't be nearer the real one than the gap without."], "structure": {"cell": {"a": 5.06, "c": 10.075}, "sites": [["Bi", "2b", 0, 0, 0], ["Co", "2c", "1/3", "2/3", 0.25], ["Te", "2d", "2/3", "1/3", 0.25], ["O", "12i", 0.0029, 0.3726, 0.1442]], "relaxed_in": "r²SCAN+U (U = 2.3 eV on Co)", "before_relaxation": {"source": "a calculated one from the Alexandria database", "space_group": "P-31c", "cell": {"a": 5.119, "c": 10.113}, "sites": [["Bi", "2b", 0, 0, 0], ["Co", "2c", "1/3", "2/3", 0.25], ["Te", "2d", "2/3", "1/3", 0.25], ["O", "12i", 0.0043, 0.3744, 0.1429]]}}, "values": {"formation_energy_eV_per_atom": -1.313, "energy_above_hull_meV_per_atom": 0, "band_gap_eV": 2.37, "gap_is_direct": false, "least_direct_gap_eV": 2.41, "density_g_per_cm3": 7.31, "volume_Å3_per_atom": 12.41, "magnetic_order": "none", "formation_energy_with_spin_orbit_eV_per_atom": -1.245, "band_gap_with_spin_orbit_eV": 2.19, "least_direct_gap_with_spin_orbit_eV": 2.23, "dimensions_of_bonding": 3, "is_polar": false, "nearest_neighbours_Å": {"Co–O": 1.91, "Te–O": 1.93, "Bi–O": 2.37}, "neighbours": {"Bi": "6 O at 2.37 Å [BiO₆ octahedron, angles 86 to 94°]", "Co": "6 O at 1.91 Å [CoO₆ octahedron, angles 82 to 95°]", "Te": "6 O at 1.93 Å [TeO₆ octahedron, angles 81 to 95°]", "O": "1 Co at 1.91 Å, 1 Te at 1.93 Å (Co–O–Te 99°) and 1 Bi at 2.37 Å"}, "shortest_distances_of_other_pairs_Å": {"Bi–Co": 3.86}, "lowest_mixture_of_other_formulas": [{"formula": "Bi2TeO6", "space_group": "P2_1/c", "share_of_atoms": 0.5, "formation_energy_eV_per_atom": -1.362, "structure_is_from": "our own calculations"}, {"formula": "CoTeO4", "space_group": "P2_1/c", "share_of_atoms": 0.333, "formation_energy_eV_per_atom": -1.258, "structure_is_from": "the Materials Project"}, {"formula": "Co3O4", "space_group": "Fd-3m", "share_of_atoms": 0.13, "formation_energy_eV_per_atom": -1.309, "structure_is_from": "the Materials Project"}, {"formula": "O2", "share_of_atoms": 0.037}], "energy_above_that_mixture_meV_per_atom": -43}, "notes_on_the_results": {"notes": ["Through its 6 O, Bi shares corners with 6 Co and 6 Te. Through its 6 O, Co shares edges with 3 Te, and corners with 6 Bi. Through its 6 O, Te shares edges with 3 Co, and corners with 6 Bi.", "The formation energy is relative to rhombohedral Bi, Co's fitted energy, trigonal Te and O₂'s fitted energy.", "The relaxed crystal is itself among the listed phases, one from Alexandria.", "This is the lowest state found from six collinear starts. With the two compared states relaxed and with the full k-points, this state lies 390 meV per Co below parallel spins. Of the final runs with clear moments, the lowest is antiferromagnetic, with moments of up to 3.0 μB, and lies 376 meV per Co above the ground state.", "Occupations of the d shells' natural orbitals, out of 1 for each spin, with U = 2.3 eV on Co: Co, 0.99 × 3, 0.32 × 2 in both spins.", "A run that starts from free atoms' orbitals, with high parallel spins, ends instead in another insulating state with moments of 3.0 μB. That lies 92 meV per atom above the lowest state that a search of the orbitals finds, with both on a starting guess that a learned potential had relaxed and DFT hadn't.", "The band gap is indirect, from Γ to M. The least direct gap lies at M."]}, "run_times": {"relaxation_and_ground_state": ["The learned potential PET-OMat, first guess at the structure, which DFT may not use (18 atoms): 7 s on 4 vCPUs (Intel Xeon).", "r²SCAN+U single point, 15 runs: from 6 s (18 atoms, 32 k-points, light settings) to 91 s (36 atoms, 90 k-points, spin-polarised) on 4 vCPUs, summing to 7.6 min.", "r²SCAN+U search for the lowest filling of the orbitals, 2 runs (18 atoms, 12 k-points, spin-polarised, light settings): 7.2 to 13 min each on 4 vCPUs.", "r²SCAN+U relaxation, 5 runs: from 8 s (18 atoms, 48 k-points, 5 steps) to 5.3 min (36 atoms, 24 k-points, spin-polarised, 17 steps) on 4 vCPUs (Intel Xeon), summing to 11 min.", "r²SCAN+U single point with band energies, 2 runs (18 atoms, 256 k-points): 18 s (bands at 10 k-points) and 24 s (bands at 35 k-points) on 4 vCPUs (Intel Xeon 6975P-C).", "r²SCAN+U+SOC single point with band energies (18 atoms, 32 k-points, bands at 9 k-points): 36 s on 4 vCPUs (Intel Xeon Platinum 8488C).", "r²SCAN+U+SOC single point with band energies (18 atoms, 32 k-points, with a search for the band edges over many further k-points): 12 s on 16 vCPUs (AMD EPYC).", "Together these used 2.7 vCPU-hours."]}}